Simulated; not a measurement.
{"step": "HCN* → CH* + N*", "face": "Ni₂Al₃(10-11)", "about": "Part of a network of reactions for the thermal atomic layer deposition of Ni2Al3 on itself. The slab was cut from the crystal at rev-vdW-DF2's lattice (a = 4.023, c = 4.895 Å), and is 8.5 Å thick, with its lowest 56% of atoms held and Al outermost. In rev-vdW-DF2 it had the lowest surface energy of 27 endings of 9 low-index faces that aren't polar, each in its smallest cell, at chemical potentials midway between those of the film's equilibria with its two neighbouring solids. In rev-vdW-DF2's tests of this slab with Cl, CO and an adatom, a finer k-mesh than the energies' moved an energy of adsorption by up to 0.01 eV (0.9%), a wider cell (where the site was the same) by 0.01 eV (0.9%), and more held layers by 0.04 eV (2.9%), where the percentages are of those energies' mean size.", "method": "Plane-wave PAW DFT in our DFT code. rev-vdW-DF2 made the structures and vibrations, from starts that learned potentials proposed, and r²SCAN+rVV10, optB88-vdW and RPBE are single points on those structures. optB88-vdW is close kin to rev-vdW-DF2, so their agreement shows little, and RPBE has no dispersion, so it binds large fragments too weakly. A star marks what is adsorbed. Each fragment is alone in its cell on a clean face, where a film that grows is crowded and rough. Energies are electronic, with no zero-point energy unless they say so. The slab is Al60Ni30, with its lowest 50 atoms held, in a cell of 1.21 nm² by 25 Å, with a dipole correction. Its k-mesh is 2×2 shifted for structures and 3×3 for energies, which are extrapolated from a Gaussian smearing of 0.2 eV. Each energy had a search for lower electronic states. rev-vdW-DF2's also tested for a magnet, and the other methods have spin only where it found one. Wavenumbers are with the slab held still, so by the reduced mass the stretch of a bond to one of its atoms is too low, by up to about half where that atom is much the lighter. Reactants and products are each at their lowest found, and apart, from runs that aren't among those timed here. Free molecules and solids were relaxed in rev-vdW-DF2 too, in cells and meshes of their own, and each method has one cutoff for them and the slab. Atoms count as bonded within 1.22 times the sum of their covalent radii plus 0.1 Å, and hollows of different stacking aren't told apart.", "search": "The learned potential PET-MAD began 18 scans and 40 guesses with the bonds half made, and refined the lowest, which it also tried at 24 other places. Another learned potential climbed from 32 copies of the lowest tops. DFT tried 3 of the lowest paths, and a lower one may exist. Moves between sites and conformers are taken to be faster than the step. One calculator jumped between all these structures, which is the likely cause of any warning on its trajectory's energy.", "known_errors": ["Against 15 barriers of small molecules on Ru, Rh, Ir and NiAl, derived from measurements (three are those of functionals that match molecular beams, one of them RPBE), the mean absolute error was 0.41 eV (46% of the mean size) in rev-vdW-DF2, 0.50 (55%) in r²SCAN+rVV10, 0.35 (39%) in optB88-vdW and 0.16 (18%) in RPBE. On average rev-vdW-DF2 put the 7 from the gas 0.56 eV (77%) too low, the 5 splittings on the surface 0.29 eV (31%) too low and the 3 recombinations 0.28 eV (22%) too high. In rev-vdW-DF2, 29 differences between them of over 0.2 eV (0.87 on average) were 58% off, and 86% had the right sign. So rev-vdW-DF2 missed our pass mark (0.2 eV and 25%, with differences under 50% off and 85% right in sign). RPBE met it. Trends between faces are barely tested. No measured case had a halogen, a precursor or a large ligand, or was on Mo or a silicide.", "A random 162 steps were searched again on PET-MAD alone, about three times as hard and from another seed. In rev-vdW-DF2 its top was over 0.1 eV lower (about 14% of a typical barrier) in 24, and that much higher in 11. Only 10 of the lower ones were converged saddles that lead to the products, and those were at most 0.5 eV lower.", "As a test of the program alone, VASP made r²SCAN+rVV10 single points on the same structures for 1099 steps of smaller fragments without spin. Its barriers differed from our DFT code's by a mean 0.004 eV (0.6% of their mean size), and by at most 0.03."], "outcome": "The top is a saddle that was converged on DFT's forces, with a negative curvature along its mode. DFT relaxations from its two sides gave the structures before and after it. Those could stop at 0.05 eV/Å, so either may be a shelf and no true minimum.", "top_above_the_reactants_eV": {"rev-vdW-DF2": 1.39, "r²SCAN+rVV10": 1.4, "optB88-vdW": 1.35, "RPBE": 1.37, "range": "0.05 eV, 4% of their mean size (0.05 eV without RPBE)"}, "top_above_the_free_molecule_eV": {"rev-vdW-DF2": -1.08, "r²SCAN+rVV10": -1.26, "optB88-vdW": -1.19, "RPBE": -0.36, "range": "0.90 eV, 93% of their mean size (0.18 eV without RPBE)", "signs": "agree"}, "reaction_energy_eV": {"rev-vdW-DF2": -1.93, "r²SCAN+rVV10": -2.31, "optB88-vdW": -1.95, "RPBE": -1.91, "range": "0.40 eV, 20% of their mean size (0.38 eV without RPBE)", "signs": "agree"}, "rates": {"about": "By transition-state theory, at kT/h over the highest in free energy of the top and the two sides, with no tunnelling, diffusion or count of equivalent paths. Where two fragments meet, a constant is per site, and is to be multiplied by both coverages. The adsorbate's atoms vibrate harmonically on a rigid slab, with imaginary modes and those under 50 cm⁻¹ raised to that, which understates the entropy of what is loosely bound.", "°C": [200, 300, 400], "forward": {"rev-vdW-DF2_zero_point_change_to_the_top_eV": -0.08, "rev-vdW-DF2_prefactor_over_the_top_at_300_°C_per_s": "1.2e+13", "log10_rate_constant_per_s": {"rev-vdW-DF2": [-1.0, 1.5, 3.3], "r²SCAN+rVV10": [-1.1, 1.4, 3.2], "optB88-vdW": [-0.5, 1.9, 3.6], "RPBE": [-0.8, 1.7, 3.4], "range": [0.6, 0.5, 0.4], "range_without_RPBE": [0.6, 0.5, 0.4]}}, "backward": {"rev-vdW-DF2_zero_point_change_to_the_top_eV": -0.04, "rev-vdW-DF2_prefactor_over_the_top_at_300_°C_per_s": "1.0e+13", "log10_rate_constant_per_s": {"rev-vdW-DF2": [-22.0, -15.8, -11.5], "r²SCAN+rVV10": [-26.2, -19.4, -14.5], "optB88-vdW": [-21.8, -15.7, -11.4], "RPBE": [-21.6, -15.6, -11.3], "range": [4.6, 3.8, 3.2], "range_without_RPBE": [4.4, 3.7, 3.1]}}, "from_the_gas": {"about": "Of an ideal gas that is trapped at every collision, and then either leaves or takes this step, on 15 sites a nm².", "collisions_per_site_and_s_at_10_Pa": [16000.0, 14000.0, 13000.0], "log10_chance_per_collision": {"rev-vdW-DF2": [0.0, 0.0, 0.0], "r²SCAN+rVV10": [0.0, 0.0, 0.0], "optB88-vdW": [0.0, 0.0, 0.0], "RPBE": [-0.3, -0.7, -1.1], "range": [0.3, 0.7, 1.1], "range_without_RPBE": [0.0, 0.0, 0.0]}}}, "in_rev-vdW-DF2": {"apart": {"HCN*": "C to 2 Al; N to 2 Al", "CH*": "C to 4 Al", "N*": "N to 4 Al"}, "along_the_path": {"before": {"eV_against_the_top_on_the_structures_mesh": -1.41, "parting_C1–N3_Å": 1.46, "bonded": "C to 2 Al; N to 2 Al"}, "top": {"eV_against_the_top_on_the_structures_mesh": 0.0, "parting_C1–N3_Å": 2.22, "bonded": "C to 2 Al; N to 4 Al"}, "after": {"eV_against_the_top_on_the_structures_mesh": -1.91, "parting_C1–N3_Å": 3.01, "bonded": "C to 4 Al; N to 4 Al"}}, "at_the_top": {"bonds_to_the_slab_Å": {"C1–Al(s)": [1.97, 1.98], "N3–Al(s)": [1.87, 1.9, 2.04, 2.09]}, "own_bonds_Å": {"C1–H2": 1.1}, "bader_charge_e": -3.4, "bader_charges_e": {"C1": -1.26, "H2": 0.04, "N3": -2.19}, "work_function_eV": {"clean": 3.87, "with_it": 3.97}, "largest_move_of_a_slab_atom_Å": 0.21, "wavenumbers_cm-1": "330i 272 422 458 535 542 655 697 2997", "structure_Å": "C1 0.00 0.00 1.58; H2 0.01 0.07 2.68; N3 -0.55 1.91 0.58; Al(s) 1.13 0.74 0.14; Al(s) -1.39 0.09 0.18; Al(s) -2.15 2.71 -0.05; Al(s) 0.47 3.35 -0.04"}}, "notes": ["No barrier was sought between the gas and its adsorbed state."], "run_times": ["a search for a fragment's poses with the learned potential PET-MAD (93 atoms): 152 s on 16 vCPUs (Intel Xeon).", "a search for a step's saddles with the learned potential PET-MAD (93 atoms): 866 s on 16 vCPUs (AMD EPYC).", "rev-vdW-DF2 search for a saddle and its ends in our DFT code, with the learned potential PET-MAD choosing the steps (93 atoms): 799 s on 16 vCPUs (AMD EPYC).", "rev-vdW-DF2 relaxation of a slab in our DFT code (90 atoms): 31 s on 16 vCPUs (AMD EPYC).", "rev-vdW-DF2 single point on a slab in our DFT code, with a search for lower electronic states, 3 runs (90 to 93 atoms): 43 to 650 s each on 16 vCPUs (AMD EPYC, Intel Xeon).", "r²SCAN+rVV10 single point on a slab in our DFT code, with a search for lower electronic states, 2 runs (90 to 93 atoms): 135 to 266 s each on 16 vCPUs (AMD EPYC, Intel Xeon).", "optB88-vdW single point on a slab in our DFT code, with a search for lower electronic states, 2 runs (90 to 93 atoms): 32 to 56 s each on 16 vCPUs (AMD EPYC).", "RPBE single point on a slab in our DFT code, with a search for lower electronic states, 2 runs (90 to 93 atoms): 42 to 64 s each on 16 vCPUs (AMD EPYC, Intel Xeon).", "searches for saddles and their ends with a learned potential, and not DFT (93 atoms): 20 s on one shared H100.", "rev-vdW-DF2 force constants of an adsorbate by finite differences in our DFT code (93 atoms): 533 s on 16 vCPUs (Intel Xeon)."]}